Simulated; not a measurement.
{"step": "CH2C(O)O* → CHC(O)O* + H*", "face": "Rh(111)", "about": "Part of a network of reactions for the thermal atomic layer deposition of Rh on itself. The slab was cut from the crystal at rev-vdW-DF2's lattice (a = 3.811 Å), and is 6.6 Å thick, with its lowest 50% of atoms held. In rev-vdW-DF2's tests of this slab with Cl, CO and an adatom, a finer k-mesh than the energies' moved an energy of adsorption by up to 0.01 eV (0.6%), a wider cell (where the site was the same) by 0.04 eV (2.1%), and more held layers by 0.06 eV (3.0%), where the percentages are of those energies' mean size. The clean slab has no moment in rev-vdW-DF2, but r²SCAN+rVV10 has a magnetic state that is 3 meV an atom lower, which isn't used.", "method": "Plane-wave PAW DFT in our DFT code. rev-vdW-DF2 made the structures and vibrations, from starts that learned potentials proposed, and r²SCAN+rVV10, optB88-vdW and RPBE are single points on those structures. optB88-vdW is close kin to rev-vdW-DF2, so their agreement shows little, and RPBE has no dispersion, so it binds large fragments too weakly. A star marks what is adsorbed. Each fragment is alone in its cell on a clean face, where a film that grows is crowded and rough. Energies are electronic, with no zero-point energy unless they say so. The slab is Rh64, with its lowest 32 atoms held, in a cell of 1.01 nm² by 22.5 Å, with a dipole correction. Its k-mesh is 2×2 shifted for structures and 3×3 shifted for energies, which are extrapolated from a Gaussian smearing of 0.2 eV. Each energy had a search for lower electronic states. rev-vdW-DF2's also tested for a magnet, and the other methods have spin only where it found one. Wavenumbers are with the slab held still, so by the reduced mass the stretch of a bond to one of its atoms is too low, by up to about half where that atom is much the lighter. Reactants and products are each at their lowest found, and apart, from runs that aren't among those timed here. Atoms count as bonded within 1.22 times the sum of their covalent radii plus 0.1 Å, and hollows of different stacking aren't told apart.", "search": "The learned potential PET-MAD began 18 scans and 40 guesses with the bonds half made, and refined the lowest, which it also tried at 24 other places. Another learned potential climbed from 32 copies of the lowest tops. DFT tried 1 of the lowest paths, and a lower one may exist. Moves between sites and conformers are taken to be faster than the step. One calculator jumped between all these structures, which is the likely cause of any warning on its trajectory's energy.", "known_errors": ["Against 15 barriers of small molecules on Ru, Rh, Ir and NiAl, derived from measurements (three are those of functionals that match molecular beams, one of them RPBE), the mean absolute error was 0.41 eV (46% of the mean size) in rev-vdW-DF2, 0.50 (55%) in r²SCAN+rVV10, 0.35 (39%) in optB88-vdW and 0.16 (18%) in RPBE. On average rev-vdW-DF2 put the 7 from the gas 0.56 eV (77%) too low, the 5 splittings on the surface 0.29 eV (31%) too low and the 3 recombinations 0.28 eV (22%) too high. In rev-vdW-DF2, 29 differences between them of over 0.2 eV (0.87 on average) were 58% off, and 86% had the right sign. So rev-vdW-DF2 missed our pass mark (0.2 eV and 25%, with differences under 50% off and 85% right in sign). RPBE met it. Trends between faces are barely tested. No measured case had a halogen, a precursor or a large ligand, or was on Mo or a silicide.", "A random 162 steps were searched again on PET-MAD alone, about three times as hard and from another seed. In rev-vdW-DF2 its top was over 0.1 eV lower (about 14% of a typical barrier) in 24, and that much higher in 11. Only 10 of the lower ones were converged saddles that lead to the products, and those were at most 0.5 eV lower.", "As a test of the program alone, VASP made r²SCAN+rVV10 single points on the same structures for 1099 steps of smaller fragments without spin. Its barriers differed from our DFT code's by a mean 0.004 eV (0.6% of their mean size), and by at most 0.03."], "outcome": "The top is a saddle that was converged on DFT's forces, with a negative curvature along its mode. DFT relaxations from its two sides gave the structures before and after it. Those could stop at 0.05 eV/Å, so either may be a shelf and no true minimum.", "top_above_the_reactants_eV": {"rev-vdW-DF2": 0.81, "r²SCAN+rVV10": 0.92, "optB88-vdW": 0.88, "RPBE": 0.65, "range": "0.27 eV, 33% of their mean size (0.11 eV without RPBE)"}, "reaction_energy_eV": {"rev-vdW-DF2": 0.26, "r²SCAN+rVV10": 0.34, "optB88-vdW": 0.34, "RPBE": 0.11, "range": "0.23 eV, 88% of their mean size (0.08 eV without RPBE)", "signs": "agree"}, "rates": {"about": "By transition-state theory, at kT/h over the highest in free energy of the top and the two sides, with no tunnelling, diffusion or count of equivalent paths. Where two fragments meet, a constant is per site, and is to be multiplied by both coverages. The adsorbate's atoms vibrate harmonically on a rigid slab, with imaginary modes and those under 50 cm⁻¹ raised to that, which understates the entropy of what is loosely bound.", "°C": [200, 300, 400], "forward": {"rev-vdW-DF2_zero_point_change_to_the_top_eV": -0.15, "rev-vdW-DF2_prefactor_over_the_top_at_300_°C_per_s": "2.2e+13", "log10_rate_constant_per_s": {"rev-vdW-DF2": [6.3, 7.6, 8.5], "r²SCAN+rVV10": [5.1, 6.6, 7.7], "optB88-vdW": [5.6, 7.0, 8.0], "RPBE": [8.0, 9.0, 9.7], "range": [2.9, 2.4, 2.0], "range_without_RPBE": [1.2, 1.0, 0.8]}}, "backward": {"rev-vdW-DF2_zero_point_change_to_the_top_eV": 0.01, "rev-vdW-DF2_prefactor_over_the_top_at_300_°C_per_s": "9.3e+12", "log10_rate_constant_per_s": {"rev-vdW-DF2": [7.0, 8.1, 8.9], "r²SCAN+rVV10": [6.6, 7.8, 8.6], "optB88-vdW": [7.1, 8.2, 8.9], "RPBE": [7.1, 8.2, 8.9], "range": [0.5, 0.4, 0.3], "range_without_RPBE": [0.5, 0.4, 0.3]}}}, "in_rev-vdW-DF2": {"apart": {"CH2C(O)O*": "C to 1 Rh; O to 1 Rh (×2)", "CHC(O)O*": "C to 2 Rh; O to 1 Rh", "H*": "H to 3 Rh"}, "along_the_path": {"before": {"eV_against_the_top_on_the_structures_mesh": -0.26, "parting_C1–H3_Å": 1.17, "bonded": "C to 2 Rh; H to 1 Rh; O to 1 Rh"}, "top": {"eV_against_the_top_on_the_structures_mesh": 0.0, "parting_C1–H3_Å": 1.6, "bonded": "C to 2 Rh; H to 1 Rh; O to 1 Rh"}, "after": {"eV_against_the_top_on_the_structures_mesh": -0.57, "parting_C1–H3_Å": 2.88, "bonded": "C to 2 Rh; H to 3 Rh; O to 1 Rh"}}, "at_the_top": {"bonds_to_the_slab_Å": {"C1–Rh(s)": [2.08, 2.1], "H3–Rh(s)": [1.61], "O5–Rh(s)": [2.0]}, "own_bonds_Å": {"C1–H2": 1.1, "C1–C4": 1.52, "C4–O5": 1.33, "C4–O6": 1.22}, "bader_charge_e": -0.63, "bader_charges_e": {"C1": -0.24, "H2": 0.07, "H3": 0.03, "C4": 1.58, "O5": -0.99, "O6": -1.06}, "work_function_eV": {"clean": 5.43, "with_it": 6.24}, "d_band_centre_of_the_bonded_atoms_when_clean_eV": -1.77, "largest_move_of_a_slab_atom_Å": 0.13, "wavenumbers_cm-1": "763i 55 105 126 296 314 332 406 614 669 703 851 938 1091 1152 1640 1892 2939", "structure_Å": "C1 0.00 0.00 1.71; H2 -0.84 0.39 2.30; H3 0.78 1.40 1.72; C4 0.94 -0.79 2.61; O5 2.05 -1.25 2.05; O6 0.66 -0.97 3.78; Rh(s) 0.79 1.14 0.13; Rh(s) -0.56 -1.18 0.08; Rh(s) 2.19 -1.23 0.05"}}, "run_times": ["a search for a fragment's poses with the learned potential PET-MAD (70 atoms): 183 s on 16 vCPUs (AMD EPYC).", "a search for a step's saddles with the learned potential PET-MAD (70 atoms): 699 s on 16 vCPUs (AMD EPYC).", "rev-vdW-DF2 search for a saddle and its ends in our DFT code, with the learned potential PET-MAD choosing the steps (70 atoms): 371 s on 16 vCPUs (AMD EPYC).", "rev-vdW-DF2 relaxation of a slab in our DFT code (64 atoms): 27 s on 16 vCPUs (AMD EPYC).", "rev-vdW-DF2 single point on a slab in our DFT code, with a search for lower electronic states, 3 runs (64 to 70 atoms): 21 to 254 s each on 16 vCPUs (AMD EPYC).", "r²SCAN+rVV10 single point on a slab in our DFT code, with a search for lower electronic states, 2 runs (64 to 70 atoms): 103 to 118 s each on 16 vCPUs (AMD EPYC).", "optB88-vdW single point on a slab in our DFT code, with a search for lower electronic states, 2 runs (64 to 70 atoms): 35 to 43 s each on 16 vCPUs (AMD EPYC).", "RPBE single point on a slab in our DFT code, with a search for lower electronic states, 2 runs (64 to 70 atoms): 26 to 33 s each on 16 vCPUs (AMD EPYC).", "searches for saddles and their ends with a learned potential, and not DFT (70 atoms): 15 s on one shared H100.", "rev-vdW-DF2 force constants of an adsorbate by finite differences in our DFT code (70 atoms): 406 s on 16 vCPUs (AMD EPYC)."]}